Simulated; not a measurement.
{"material": "amorphous Lu₀.₆Si₀.₄O₁.₇ on 4H-SiC", "family": "amorphous insulators on GaN and silicon carbide", "design": {"channel": "4H-SiC", "host": "Lu", "guest": "Si", "share": 0.4, "nitrogen": 0}, "what": "one periodic stack of amorphous Lu₀.₆Si₀.₄O₁.₇ and 4H-SiC(0001), with two interfaces", "formula": "Lu22C120H24O75Si135", "method": "Quenched from the melt with the learned potential PET-MAD, and partly relaxed in r²SCAN with the channel's inner planes held. The barriers use this stack's line-up, HSE06 edges for the channel, and dielectric-dependent PBE0 edges for the vibrating glass. The channel is two mirrored halves, whose backs are capped with hydrogen and face each other across a gap.", "check_against_measurements": {"summary": "Barriers for holes were compared with 18 photoemission values from three groups, mostly of simple oxides on GaN. A change of insulator within one group's values was 0.63 eV off, against 1.03 eV for predicting no change, but among the metal oxides alone it was hardly better than predicting no change. Barriers for electrons failed the same check (1.6 eV off, no better than no change), and oxynitrides, the interface's own dipole and the other properties are unchecked.", "properties": {"barrier for holes": {"bar": "missed, with an error in a change of 0.63 eV, where 0.5 was allowed and predicting no change gives 1.03", "least_change_taken_as_resolved": "0.65 eV"}}, "failed": {"barrier for electrons": "an error in a change of 1.63 eV, against a bar of 0.50 and 1.60 for predicting no change"}}, "known_limit": "Against 12 measured cases on GaN and SiC, ten of this method's conduction edges were within about 0.8 eV, as often high as low. MgO's was about 3 eV too low, and that of an oxide of Al and Ti 1.5 eV too high. So a change in the barrier for electrons between insulators was no better than predicting none.", "caveats": ["By our own rule, a cell is partly crystallised if its cations' strongest Bragg peak is over half a perfect crystal's. Glassy ones have 0.15 to 0.4 of it, and some lie between.", "The hybrid's gaps of these glasses can miss those of real films by about 2 eV either way. Silica's is 9.9 eV against a measured 8.9 (Afanas'ev and Stesmans, 2000), and MgO's barriers on GaN are 2.3 eV for holes and 0.1 for electrons, against a measured 1.2 and 2.8 (Supardan and colleagues, 2019)."], "quench_ps": 13.8, "partly_crystallised": false, "strongest_bragg_peak_of_the_cations": 0.21, "barriers_ev": {"electrons": 1.659, "holes": 1.996}, "r2scan_gap_at_one_k_point_ev": 2.708, "largest_force_left_ev_angstrom": 0.095, "structure_from_learned_potential": {"lattice_angstrom": [[9.228, 5.328, 0.0], [-9.228, 5.328, 0.0], [0.0, 0.0, 44.443]], "sites_fractional": [["Si", 0.0026, 0.5067, 0.616], ["Si", 0.1653, 0.8378, 0.6158], ["Si", 0.998, 0.0063, 0.6189], ["Si", 0.1665, 0.3419, 0.6169], ["Si", 0.3293, 0.6672, 0.6145], ["Si", 0.3323, 0.1696, 0.6157], ["Si", 0.5016, 0.5051, 0.6164], ["Si", 0.6632, 0.8376, 0.6187], ["Si", 0.4941, 0.0002, 0.6167], ["Si", 0.6671, 0.3395, 0.617], ["Si", 0.8309, 0.6707, 0.6167], ["Si", 0.8341, 0.1742, 0.6174], ["C", 0.1656, 0.672, 0.6014], ["C", 0.3316, 0.0032, 0.6014], ["C", 0.1662, 0.1727, 0.6037], ["C", 0.3345, 0.5022, 0.6023], ["C", 0.4972, 0.8362, 0.6028], ["C", 0.5001, 0.3371, 0.6029], ["C", 0.666, 0.6718, 0.6027], ["C", 0.8311, 0.0041, 0.6037], ["C", 0.6632, 0.1696, 0.6043], ["C", 0.8337, 0.504, 0.6029], ["C", 0.9977, 0.8375, 0.6039], ["C", 0.0006, 0.339, 0.602], ["Si", 0.1663, 0.6677, 0.5593], ["Si", 0.3331, 0.0002, 0.5594], ["Si", 0.1661, 0.1677, 0.5604], ["Si", 0.3337, 0.4999, 0.5597], ["Si", 0.4998, 0.8341, 0.56], ["Si", 0.5001, 0.3339, 0.5599], ["Si", 0.6666, 0.668, 0.5601], ["Si", 0.833, 0.0005, 0.5608], ["Si", 0.6659, 0.1671, 0.5604], ["Si", 0.8334, 0.5005, 0.56], ["Si", 0.9991, 0.8341, 0.5604], ["Si", 0.0002, 0.3339, 0.5598], ["C", 0.1667, 0.5, 0.5459], ["C", 0.3333, 0.8333, 0.5459], ["C", 0.1667, 1.0, 0.5459], ["C", 0.3333, 0.3333, 0.5459], ["C", 0.5, 0.6667, 0.5459], ["C", 0.5, 0.1667, 0.5459], ["C", 0.6667, 0.5, 0.5459], ["C", 0.8333, 0.8333, 0.5459], ["C", 0.6667, 1.0, 0.5459], ["C", 0.8333, 0.3333, 0.5459], ["C", 0.0, 0.6667, 0.5459], ["C", 0.0, 0.1667, 0.5459], ["Si", 0.1667, 0.5, 0.5033], ["Si", 0.3333, 0.8333, 0.5033], ["Si", 0.1667, 1.0, 0.5033], ["Si", 0.3333, 0.3333, 0.5033], ["Si", 0.5, 0.6667, 0.5033], ["Si", 0.5, 0.1667, 0.5033], ["Si", 0.6667, 0.5, 0.5033], ["Si", 0.8333, 0.8333, 0.5033], ["Si", 0.6667, 1.0, 0.5033], ["Si", 0.8333, 0.3333, 0.5033], ["Si", 0.0, 0.6667, 0.5033], ["Si", 0.0, 0.1667, 0.5033], ["C", 0.1667, 0.6667, 0.4891], ["C", 0.3333, 0.0, 0.4891], ["C", 0.1667, 0.1667, 0.4891], ["C", 0.3333, 0.5, 0.4891], ["C", 0.5, 0.8333, 0.4891], ["C", 0.5, 0.3333, 0.4891], ["C", 0.6667, 0.6667, 0.4891], ["C", 0.8333, 0.0, 0.4891], ["C", 0.6667, 0.1667, 0.4891], ["C", 0.8333, 0.5, 0.4891], ["C", 0.0, 0.8333, 0.4891], ["C", 0.0, 0.3333, 0.4891], ["Si", 0.1667, 0.6667, 0.4466], ["Si", 0.3333, 0.0, 0.4466], ["Si", 0.1667, 0.1667, 0.4466], ["Si", 0.3333, 0.5, 0.4466], ["Si", 0.5, 0.8333, 0.4466], ["Si", 0.5, 0.3333, 0.4466], ["Si", 0.6667, 0.6667, 0.4466], ["Si", 0.8333, 0.0, 0.4466], ["Si", 0.6667, 0.1667, 0.4466], ["Si", 0.8333, 0.5, 0.4466], ["Si", 0.0, 0.8333, 0.4466], ["Si", 0.0, 0.3333, 0.4466], ["C", 1.0, 0.5, 0.4326], ["C", 0.1667, 0.8333, 0.4326], ["C", 0.0, 0.0, 0.4326], ["C", 0.1667, 0.3333, 0.4326], ["C", 0.3333, 0.6667, 0.4326], ["C", 0.3333, 0.1667, 0.4326], ["C", 0.5, 0.5, 0.4326], ["C", 0.6667, 0.8333, 0.4326], ["C", 0.5, 1.0, 0.4326], ["C", 0.6667, 0.3333, 0.4326], ["C", 0.8333, 0.6667, 0.4326], ["C", 0.8333, 0.1667, 0.4326], ["Si", 1.0, 0.5, 0.39], ["Si", 0.1667, 0.8333, 0.39], ["Si", 0.0, 0.0, 0.39], ["Si", 0.1667, 0.3333, 0.39], ["Si", 0.3333, 0.6667, 0.39], ["Si", 0.3333, 0.1667, 0.39], ["Si", 0.5, 0.5, 0.39], ["Si", 0.6667, 0.8333, 0.39], ["Si", 0.5, 1.0, 0.39], ["Si", 0.6667, 0.3333, 0.39], ["Si", 0.8333, 0.6667, 0.39], ["Si", 0.8333, 0.1667, 0.39], ["C", 0.1667, 0.6667, 0.3758], ["C", 0.3333, 0.0, 0.3758], ["C", 0.1667, 0.1667, 0.3758], ["C", 0.3333, 0.5, 0.3758], ["C", 0.5, 0.8333, 0.3758], ["C", 0.5, 0.3333, 0.3758], ["C", 0.6667, 0.6667, 0.3758], ["C", 0.8333, 0.0, 0.3758], ["C", 0.6667, 0.1667, 0.3758], ["C", 0.8333, 0.5, 0.3758], ["C", 0.0, 0.8333, 0.3758], ["C", 0.0, 0.3333, 0.3758], ["H", 0.1667, 0.6667, 0.3517], ["H", 0.3333, 0.0, 0.3517], ["H", 0.1667, 0.1667, 0.3517], ["H", 0.3333, 0.5, 0.3517], ["H", 0.5, 0.8333, 0.3517], ["H", 0.5, 0.3333, 0.3517], ["H", 0.6667, 0.6667, 0.3517], ["H", 0.8333, 0.0, 0.3517], ["H", 0.6667, 0.1667, 0.3517], ["H", 0.8333, 0.5, 0.3517], ["H", 0.0, 0.8333, 0.3517], ["H", 0.0, 0.3333, 0.3517], ["Si", 0.9974, 0.4982, 0.0013], ["Si", 0.1714, 0.8347, 0.9998], ["Si", 0.9988, 0.9959, 0.9981], ["Si", 0.1637, 0.3312, 0.9986], ["Si", 0.3329, 0.6681, 0.002], ["Si", 0.3317, 0.1654, 0.9973], ["Si", 0.4975, 0.4979, 0.001], ["Si", 0.6628, 0.8309, 0.0018], ["Si", 0.4935, 0.9939, 0.0006], ["Si", 0.663, 0.335, 0.9997], ["Si", 0.8276, 0.6616, 0.0014], ["Si", 0.8317, 0.165, 0.0001], ["C", 0.166, 0.6665, 0.0147], ["C", 0.3331, 0.0019, 0.0142], ["C", 0.1648, 0.1646, 0.0124], ["C", 0.3307, 0.4985, 0.0135], ["C", 0.4989, 0.833, 0.0157], ["C", 0.496, 0.3307, 0.0141], ["C", 0.6641, 0.6653, 0.0149], ["C", 0.8325, 0.9976, 0.0134], ["C", 0.6628, 0.1654, 0.0123], ["C", 0.8297, 0.4975, 0.0148], ["C", 0.9984, 0.8292, 0.0129], ["C", 0.9983, 0.3306, 0.0142], ["Si", 0.1666, 0.667, 0.057], ["Si", 0.3333, 0.0008, 0.0566], ["Si", 0.1664, 0.1663, 0.0558], ["Si", 0.3325, 0.4992, 0.0566], ["Si", 0.4997, 0.8335, 0.0576], ["Si", 0.4988, 0.3323, 0.0565], ["Si", 0.6663, 0.6664, 0.0573], ["Si", 0.8339, 0.9999, 0.0565], ["Si", 0.6658, 0.1668, 0.0562], ["Si", 0.8325, 0.4995, 0.0571], ["Si", 0.9999, 0.8328, 0.0562], ["Si", 1.0, 0.3325, 0.0566], ["C", 0.1667, 0.5, 0.0707], ["C", 0.3333, 0.8333, 0.0707], ["C", 0.1667, 1.0, 0.0707], ["C", 0.3333, 0.3333, 0.0707], ["C", 0.5, 0.6667, 0.0707], ["C", 0.5, 0.1667, 0.0707], ["C", 0.6667, 0.5, 0.0707], ["C", 0.8333, 0.8333, 0.0707], ["C", 0.6667, 1.0, 0.0707], ["C", 0.8333, 0.3333, 0.0707], ["C", 0.0, 0.6667, 0.0707], ["C", 0.0, 0.1667, 0.0707], ["Si", 0.1667, 0.5, 0.1133], ["Si", 0.3333, 0.8333, 0.1133], ["Si", 0.1667, 1.0, 0.1133], ["Si", 0.3333, 0.3333, 0.1133], ["Si", 0.5, 0.6667, 0.1133], ["Si", 0.5, 0.1667, 0.1133], ["Si", 0.6667, 0.5, 0.1133], ["Si", 0.8333, 0.8333, 0.1133], ["Si", 0.6667, 1.0, 0.1133], ["Si", 0.8333, 0.3333, 0.1133], ["Si", 0.0, 0.6667, 0.1133], ["Si", 0.0, 0.1667, 0.1133], ["C", 0.1667, 0.6667, 0.1275], ["C", 0.3333, 0.0, 0.1275], ["C", 0.1667, 0.1667, 0.1275], ["C", 0.3333, 0.5, 0.1275], ["C", 0.5, 0.8333, 0.1275], ["C", 0.5, 0.3333, 0.1275], ["C", 0.6667, 0.6667, 0.1275], ["C", 0.8333, 0.0, 0.1275], ["C", 0.6667, 0.1667, 0.1275], ["C", 0.8333, 0.5, 0.1275], ["C", 0.0, 0.8333, 0.1275], ["C", 0.0, 0.3333, 0.1275], ["Si", 0.1667, 0.6667, 0.17], ["Si", 0.3333, 0.0, 0.17], ["Si", 0.1667, 0.1667, 0.17], ["Si", 0.3333, 0.5, 0.17], ["Si", 0.5, 0.8333, 0.17], ["Si", 0.5, 0.3333, 0.17], ["Si", 0.6667, 0.6667, 0.17], ["Si", 0.8333, 0.0, 0.17], ["Si", 0.6667, 0.1667, 0.17], ["Si", 0.8333, 0.5, 0.17], ["Si", 0.0, 0.8333, 0.17], ["Si", 0.0, 0.3333, 0.17], ["C", 1.0, 0.5, 0.184], ["C", 0.1667, 0.8333, 0.184], ["C", 0.0, 0.0, 0.184], ["C", 0.1667, 0.3333, 0.184], ["C", 0.3333, 0.6667, 0.184], ["C", 0.3333, 0.1667, 0.184], ["C", 0.5, 0.5, 0.184], ["C", 0.6667, 0.8333, 0.184], ["C", 0.5, 1.0, 0.184], ["C", 0.6667, 0.3333, 0.184], ["C", 0.8333, 0.6667, 0.184], ["C", 0.8333, 0.1667, 0.184], ["Si", 1.0, 0.5, 0.2266], ["Si", 0.1667, 0.8333, 0.2266], ["Si", 0.0, 0.0, 0.2266], ["Si", 0.1667, 0.3333, 0.2266], ["Si", 0.3333, 0.6667, 0.2266], ["Si", 0.3333, 0.1667, 0.2266], ["Si", 0.5, 0.5, 0.2266], ["Si", 0.6667, 0.8333, 0.2266], ["Si", 0.5, 1.0, 0.2266], ["Si", 0.6667, 0.3333, 0.2266], ["Si", 0.8333, 0.6667, 0.2266], ["Si", 0.8333, 0.1667, 0.2266], ["C", 0.1667, 0.6667, 0.2408], ["C", 0.3333, 0.0, 0.2408], ["C", 0.1667, 0.1667, 0.2408], ["C", 0.3333, 0.5, 0.2408], ["C", 0.5, 0.8333, 0.2408], ["C", 0.5, 0.3333, 0.2408], ["C", 0.6667, 0.6667, 0.2408], ["C", 0.8333, 0.0, 0.2408], ["C", 0.6667, 0.1667, 0.2408], ["C", 0.8333, 0.5, 0.2408], ["C", 0.0, 0.8333, 0.2408], ["C", 0.0, 0.3333, 0.2408], ["H", 0.1667, 0.6667, 0.2649], ["H", 0.3333, 0.0, 0.2649], ["H", 0.1667, 0.1667, 0.2649], ["H", 0.3333, 0.5, 0.2649], ["H", 0.5, 0.8333, 0.2649], ["H", 0.5, 0.3333, 0.2649], ["H", 0.6667, 0.6667, 0.2649], ["H", 0.8333, 0.0, 0.2649], ["H", 0.6667, 0.1667, 0.2649], ["H", 0.8333, 0.5, 0.2649], ["H", 0.0, 0.8333, 0.2649], ["H", 0.0, 0.3333, 0.2649], ["O", 0.1815, 0.8584, 0.6529], ["Si", 0.1677, 0.3987, 0.8731], ["O", 0.842, 0.1993, 0.6533], ["Si", 0.5951, 0.7394, 0.7484], ["O", 0.4045, 0.8874, 0.8315], ["Lu", 0.7819, 0.3105, 0.6951], ["O", 0.7088, 0.9476, 0.8162], ["O", 0.9861, 0.8288, 0.7761], ["O", 0.7711, 0.245, 0.914], ["O", 0.8845, 0.0545, 0.9157], ["O", 0.561, 0.3567, 0.7726], ["O", 0.0601, 0.7404, 0.7285], ["Si", 0.4551, 0.0402, 0.7261], ["O", 0.0568, 0.7033, 0.8584], ["O", 0.3361, 0.1513, 0.6528], ["O", 0.307, 0.8506, 0.8917], ["Si", 0.4929, 0.3908, 0.8027], ["Si", 0.3206, 0.0023, 0.6664], ["O", 0.5183, 0.1502, 0.8868], ["O", 0.4966, 0.9178, 0.7201], ["O", 0.3468, 0.6855, 0.9647], ["O", 0.2547, 0.2797, 0.7258], ["O", 0.1448, 0.3869, 0.8367], ["O", 0.239, 0.2973, 0.8807], ["O", 0.3734, 0.0058, 0.759], ["Si", 0.6963, 0.2281, 0.8811], ["O", 0.4717, 0.719, 0.9167], ["O", 0.7791, 0.1137, 0.7054], ["Lu", 0.0382, 0.7214, 0.8089], ["O", 0.7298, 0.1155, 0.8623], ["O", 0.7415, 0.1183, 0.7654], ["O", 0.315, 0.0077, 0.7028], ["O", 0.2427, 0.6177, 0.7008], ["O", 0.8593, 0.4336, 0.7362], ["Si", 0.136, 0.2513, 0.7518], ["Lu", 0.2838, 0.5574, 0.8014], ["O", 0.6227, 0.9696, 0.9233], ["O", 0.1644, 0.3381, 0.9615], ["O", 0.8096, 0.6515, 0.6538], ["Si", 0.7997, 0.0643, 0.7381], ["O", 0.5839, 0.1643, 0.8109], ["Lu", 0.7157, 0.813, 0.9151], ["Si", 0.6506, 0.4957, 0.9476], ["O", 0.9525, 0.0629, 0.8496], ["O", 0.1542, 0.9971, 0.9092], ["O", 0.0229, 0.5211, 0.6528], ["O", 0.3976, 0.4488, 0.7844], ["Si", 0.1494, 0.5071, 0.6729], ["O", 0.5194, 0.5026, 0.6539], ["Lu", 0.8525, 0.6331, 0.7481], ["Si", 0.1585, 0.6983, 0.8841], ["Lu", 0.9892, 0.1735, 0.6831], ["O", 0.6642, 0.6475, 0.7635], ["O", 0.6694, 0.5059, 0.7043], ["Si", 0.782, 0.1146, 0.9292], ["O", 0.9965, 0.4993, 0.9654], ["O", 0.0679, 0.6459, 0.9149], ["O", 0.6405, 0.8303, 0.6545], ["Lu", 0.0115, 0.9032, 0.8653], ["O", 0.4748, 0.9593, 0.9634], ["O", 0.2273, 0.5861, 0.878], ["O", 0.9792, 0.132, 0.7352], ["O", 0.6605, 0.3599, 0.9626], ["Lu", 0.0094, 0.798, 0.9369], ["O", 0.5015, 0.6407, 0.7205], ["O", 0.026, 0.3862, 0.6979], ["O", 0.8026, 0.6453, 0.963], ["O", 0.8286, 0.1607, 0.9636], ["O", 0.1797, 0.6658, 0.7841], ["Lu", 0.154, 0.9512, 0.7472], ["O", 0.3075, 0.6431, 0.6508], ["Lu", 0.478, 0.4267, 0.7355], ["O", 0.6125, 0.5033, 0.8262], ["O", 0.6374, 0.8209, 0.9645], ["Lu", 0.7354, 0.3155, 0.7784], ["Lu", 0.3624, 0.0333, 0.9257], ["O", 0.1325, 0.3923, 0.7641], ["Lu", 0.0992, 0.5604, 0.7388], ["O", 0.6923, 0.8574, 0.8696], ["Lu", 0.1195, 0.1793, 0.9242], ["Lu", 0.6596, 0.7193, 0.8123], ["Si", 0.6666, 0.514, 0.6684], ["Lu", 0.4101, 0.0846, 0.8421], ["O", 0.8699, 0.7615, 0.8994], ["O", 0.064, 0.3509, 0.9032], ["O", 0.7364, 0.8909, 0.7389], ["Si", 0.4984, 0.8248, 0.9463], ["O", 0.3354, 0.1627, 0.9604], ["O", 0.454, 0.6463, 0.8346], ["O", 0.5157, 0.5014, 0.9641], ["O", 0.0028, 0.023, 0.6549], ["O", 0.6731, 0.3669, 0.6551], ["O", 0.8683, 0.5355, 0.7902], ["Lu", 0.5286, 0.9623, 0.7912], ["Lu", 0.1523, 0.5186, 0.9363], ["O", 0.3838, 0.2576, 0.8234], ["O", 0.8517, 0.7469, 0.8361], ["Lu", 0.7515, 0.562, 0.8669], ["O", 0.1468, 0.1467, 0.777], ["O", 0.6461, 0.5198, 0.9127], ["Si", 0.7803, 0.0072, 0.8487], ["O", 0.5771, 0.2064, 0.7211], ["O", 0.7661, 0.3796, 0.8647], ["O", 0.5025, 0.7523, 0.7758], ["O", 0.1911, 0.8481, 0.9634], ["Lu", 0.4571, 0.786, 0.8671], ["O", 0.1631, 0.3655, 0.6546], ["Lu", 0.4695, 0.77, 0.6861], ["O", 0.1788, 0.9938, 0.8342], ["O", 0.9983, 0.9821, 0.9616], ["O", 0.4638, 0.9899, 0.6547], ["Lu", 0.1603, 0.1855, 0.8237]]}, "structure_after_r2scan": {"lattice_angstrom": [[9.228, 5.328, 0.0], [-9.228, 5.328, 0.0], [0.0, 0.0, 44.443]], "sites_fractional": [["Si", 0.0045, 0.5055, 0.6159], ["Si", 0.1658, 0.8355, 0.6152], ["Si", 0.9986, 0.0045, 0.6187], ["Si", 0.1676, 0.3399, 0.6167], ["Si", 0.3316, 0.667, 0.615], ["Si", 0.3329, 0.1673, 0.6158], ["Si", 0.5035, 0.5028, 0.6166], ["Si", 0.6636, 0.8348, 0.6186], ["Si", 0.4954, 0.9994, 0.6164], ["Si", 0.6687, 0.3365, 0.6161], ["Si", 0.832, 0.6685, 0.6164], ["Si", 0.8336, 0.1719, 0.6172], ["C", 0.1675, 0.6707, 0.6013], ["C", 0.3322, 0.0018, 0.601], ["C", 0.1673, 0.1712, 0.6036], ["C", 0.3363, 0.5015, 0.6025], ["C", 0.4985, 0.8352, 0.6028], ["C", 0.5006, 0.3347, 0.6028], ["C", 0.6669, 0.6698, 0.6025], ["C", 0.8314, 0.0022, 0.6036], ["C", 0.6641, 0.1675, 0.6035], ["C", 0.8355, 0.5025, 0.6025], ["C", 0.9983, 0.8359, 0.6036], ["C", 0.0013, 0.337, 0.602], ["Si", 0.1668, 0.6675, 0.5594], ["Si", 0.3332, 0.0001, 0.5594], ["Si", 0.1664, 0.1676, 0.5605], ["Si", 0.3341, 0.4998, 0.5599], ["Si", 0.4999, 0.8338, 0.5602], ["Si", 0.5, 0.3334, 0.56], ["Si", 0.6667, 0.6676, 0.5602], ["Si", 0.8328, 0.0, 0.5609], ["Si", 0.666, 0.1665, 0.5603], ["Si", 0.8339, 0.5003, 0.56], ["Si", 0.9991, 0.8337, 0.5605], ["Si", 0.0003, 0.3336, 0.56], ["C", 0.1667, 0.5, 0.5459], ["C", 0.3333, 0.8333, 0.5459], ["C", 0.1667, 1.0, 0.5459], ["C", 0.3333, 0.3333, 0.5459], ["C", 0.5, 0.6667, 0.5459], ["C", 0.5, 0.1667, 0.5459], ["C", 0.6667, 0.5, 0.5459], ["C", 0.8333, 0.8333, 0.5459], ["C", 0.6667, 1.0, 0.5459], ["C", 0.8333, 0.3333, 0.5459], ["C", 0.0, 0.6667, 0.5459], ["C", 0.0, 0.1667, 0.5459], ["Si", 0.1667, 0.5, 0.5033], ["Si", 0.3333, 0.8333, 0.5033], ["Si", 0.1667, 1.0, 0.5033], ["Si", 0.3333, 0.3333, 0.5033], ["Si", 0.5, 0.6667, 0.5033], ["Si", 0.5, 0.1667, 0.5033], ["Si", 0.6667, 0.5, 0.5033], ["Si", 0.8333, 0.8333, 0.5033], ["Si", 0.6667, 1.0, 0.5033], ["Si", 0.8333, 0.3333, 0.5033], ["Si", 0.0, 0.6667, 0.5033], ["Si", 0.0, 0.1667, 0.5033], ["C", 0.1667, 0.6667, 0.4891], ["C", 0.3333, 0.0, 0.4891], ["C", 0.1667, 0.1667, 0.4891], ["C", 0.3333, 0.5, 0.4891], ["C", 0.5, 0.8333, 0.4891], ["C", 0.5, 0.3333, 0.4891], ["C", 0.6667, 0.6667, 0.4891], ["C", 0.8333, 0.0, 0.4891], ["C", 0.6667, 0.1667, 0.4891], ["C", 0.8333, 0.5, 0.4891], ["C", 0.0, 0.8333, 0.4891], ["C", 0.0, 0.3333, 0.4891], ["Si", 0.1667, 0.6667, 0.4466], ["Si", 0.3333, 0.0, 0.4466], ["Si", 0.1667, 0.1667, 0.4466], ["Si", 0.3333, 0.5, 0.4466], ["Si", 0.5, 0.8333, 0.4466], ["Si", 0.5, 0.3333, 0.4466], ["Si", 0.6667, 0.6667, 0.4466], ["Si", 0.8333, 0.0, 0.4466], ["Si", 0.6667, 0.1667, 0.4466], ["Si", 0.8333, 0.5, 0.4466], ["Si", 0.0, 0.8333, 0.4466], ["Si", 0.0, 0.3333, 0.4466], ["C", 1.0, 0.5, 0.4326], ["C", 0.1667, 0.8333, 0.4326], ["C", 0.0, 0.0, 0.4326], ["C", 0.1667, 0.3333, 0.4326], ["C", 0.3333, 0.6667, 0.4326], ["C", 0.3333, 0.1667, 0.4326], ["C", 0.5, 0.5, 0.4326], ["C", 0.6667, 0.8333, 0.4326], ["C", 0.5, 1.0, 0.4326], ["C", 0.6667, 0.3333, 0.4326], ["C", 0.8333, 0.6667, 0.4326], ["C", 0.8333, 0.1667, 0.4326], ["Si", 1.0, 0.5, 0.39], ["Si", 0.1667, 0.8333, 0.39], ["Si", 0.0, 0.0, 0.39], ["Si", 0.1667, 0.3333, 0.39], ["Si", 0.3333, 0.6667, 0.39], ["Si", 0.3333, 0.1667, 0.39], ["Si", 0.5, 0.5, 0.39], ["Si", 0.6667, 0.8333, 0.39], ["Si", 0.5, 1.0, 0.39], ["Si", 0.6667, 0.3333, 0.39], ["Si", 0.8333, 0.6667, 0.39], ["Si", 0.8333, 0.1667, 0.39], ["C", 0.1667, 0.6667, 0.3758], ["C", 0.3333, 0.0, 0.3758], ["C", 0.1667, 0.1667, 0.3758], ["C", 0.3333, 0.5, 0.3758], ["C", 0.5, 0.8333, 0.3758], ["C", 0.5, 0.3333, 0.3758], ["C", 0.6667, 0.6667, 0.3758], ["C", 0.8333, 0.0, 0.3758], ["C", 0.6667, 0.1667, 0.3758], ["C", 0.8333, 0.5, 0.3758], ["C", 0.0, 0.8333, 0.3758], ["C", 0.0, 0.3333, 0.3758], ["H", 0.1667, 0.6667, 0.3517], ["H", 0.3333, 0.0, 0.3517], ["H", 0.1667, 0.1667, 0.3517], ["H", 0.3333, 0.5, 0.3517], ["H", 0.5, 0.8333, 0.3517], ["H", 0.5, 0.3333, 0.3517], ["H", 0.6667, 0.6667, 0.3517], ["H", 0.8333, 0.0, 0.3517], ["H", 0.6667, 0.1667, 0.3517], ["H", 0.8333, 0.5, 0.3517], ["H", 0.0, 0.8333, 0.3517], ["H", 0.0, 0.3333, 0.3517], ["Si", 0.9993, 0.4968, 0.0009], ["Si", 0.1743, 0.8337, 0.9999], ["Si", 0.0005, 0.9946, 0.9983], ["Si", 0.165, 0.3292, 0.9988], ["Si", 0.3345, 0.6669, 0.002], ["Si", 0.3333, 0.1644, 0.9973], ["Si", 0.5, 0.4969, 0.0005], ["Si", 0.6642, 0.8291, 0.0019], ["Si", 0.4958, 0.9927, 0.0006], ["Si", 0.665, 0.3331, 0.9997], ["Si", 0.8291, 0.6603, 0.0014], ["Si", 0.8334, 0.1632, 0.0001], ["C", 0.1675, 0.6651, 0.0148], ["C", 0.3355, 0.0013, 0.0142], ["C", 0.1663, 0.1633, 0.0126], ["C", 0.3327, 0.4973, 0.0133], ["C", 0.5003, 0.8317, 0.0158], ["C", 0.4978, 0.3298, 0.014], ["C", 0.6656, 0.6642, 0.015], ["C", 0.8336, 0.9961, 0.0136], ["C", 0.6647, 0.164, 0.0123], ["C", 0.8317, 0.4964, 0.0147], ["C", 0.0001, 0.8279, 0.0129], ["C", 0.9993, 0.3291, 0.0142], ["Si", 0.1668, 0.6666, 0.0569], ["Si", 0.3339, 0.0008, 0.0565], ["Si", 0.1666, 0.166, 0.0557], ["Si", 0.3329, 0.499, 0.0564], ["Si", 0.4999, 0.8333, 0.0575], ["Si", 0.499, 0.3321, 0.0564], ["Si", 0.6665, 0.6662, 0.0572], ["Si", 0.834, 0.9995, 0.0564], ["Si", 0.6659, 0.1664, 0.0561], ["Si", 0.8329, 0.4993, 0.0569], ["Si", 0.0, 0.8322, 0.0562], ["Si", 0.0, 0.3323, 0.0565], ["C", 0.1667, 0.5, 0.0707], ["C", 0.3333, 0.8333, 0.0707], ["C", 0.1667, 1.0, 0.0707], ["C", 0.3333, 0.3333, 0.0707], ["C", 0.5, 0.6667, 0.0707], ["C", 0.5, 0.1667, 0.0707], ["C", 0.6667, 0.5, 0.0707], ["C", 0.8333, 0.8333, 0.0707], ["C", 0.6667, 1.0, 0.0707], ["C", 0.8333, 0.3333, 0.0707], ["C", 0.0, 0.6667, 0.0707], ["C", 0.0, 0.1667, 0.0707], ["Si", 0.1667, 0.5, 0.1133], ["Si", 0.3333, 0.8333, 0.1133], ["Si", 0.1667, 1.0, 0.1133], ["Si", 0.3333, 0.3333, 0.1133], ["Si", 0.5, 0.6667, 0.1133], ["Si", 0.5, 0.1667, 0.1133], ["Si", 0.6667, 0.5, 0.1133], ["Si", 0.8333, 0.8333, 0.1133], ["Si", 0.6667, 1.0, 0.1133], ["Si", 0.8333, 0.3333, 0.1133], ["Si", 0.0, 0.6667, 0.1133], ["Si", 0.0, 0.1667, 0.1133], ["C", 0.1667, 0.6667, 0.1275], ["C", 0.3333, 0.0, 0.1275], ["C", 0.1667, 0.1667, 0.1275], ["C", 0.3333, 0.5, 0.1275], ["C", 0.5, 0.8333, 0.1275], ["C", 0.5, 0.3333, 0.1275], ["C", 0.6667, 0.6667, 0.1275], ["C", 0.8333, 0.0, 0.1275], ["C", 0.6667, 0.1667, 0.1275], ["C", 0.8333, 0.5, 0.1275], ["C", 0.0, 0.8333, 0.1275], ["C", 0.0, 0.3333, 0.1275], ["Si", 0.1667, 0.6667, 0.17], ["Si", 0.3333, 0.0, 0.17], ["Si", 0.1667, 0.1667, 0.17], ["Si", 0.3333, 0.5, 0.17], ["Si", 0.5, 0.8333, 0.17], ["Si", 0.5, 0.3333, 0.17], ["Si", 0.6667, 0.6667, 0.17], ["Si", 0.8333, 0.0, 0.17], ["Si", 0.6667, 0.1667, 0.17], ["Si", 0.8333, 0.5, 0.17], ["Si", 0.0, 0.8333, 0.17], ["Si", 0.0, 0.3333, 0.17], ["C", 1.0, 0.5, 0.184], ["C", 0.1667, 0.8333, 0.184], ["C", 0.0, 0.0, 0.184], ["C", 0.1667, 0.3333, 0.184], ["C", 0.3333, 0.6667, 0.184], ["C", 0.3333, 0.1667, 0.184], ["C", 0.5, 0.5, 0.184], ["C", 0.6667, 0.8333, 0.184], ["C", 0.5, 1.0, 0.184], ["C", 0.6667, 0.3333, 0.184], ["C", 0.8333, 0.6667, 0.184], ["C", 0.8333, 0.1667, 0.184], ["Si", 1.0, 0.5, 0.2266], ["Si", 0.1667, 0.8333, 0.2266], ["Si", 0.0, 0.0, 0.2266], ["Si", 0.1667, 0.3333, 0.2266], ["Si", 0.3333, 0.6667, 0.2266], ["Si", 0.3333, 0.1667, 0.2266], ["Si", 0.5, 0.5, 0.2266], ["Si", 0.6667, 0.8333, 0.2266], ["Si", 0.5, 1.0, 0.2266], ["Si", 0.6667, 0.3333, 0.2266], ["Si", 0.8333, 0.6667, 0.2266], ["Si", 0.8333, 0.1667, 0.2266], ["C", 0.1667, 0.6667, 0.2408], ["C", 0.3333, 0.0, 0.2408], ["C", 0.1667, 0.1667, 0.2408], ["C", 0.3333, 0.5, 0.2408], ["C", 0.5, 0.8333, 0.2408], ["C", 0.5, 0.3333, 0.2408], ["C", 0.6667, 0.6667, 0.2408], ["C", 0.8333, 0.0, 0.2408], ["C", 0.6667, 0.1667, 0.2408], ["C", 0.8333, 0.5, 0.2408], ["C", 0.0, 0.8333, 0.2408], ["C", 0.0, 0.3333, 0.2408], ["H", 0.1667, 0.6667, 0.2649], ["H", 0.3333, 0.0, 0.2649], ["H", 0.1667, 0.1667, 0.2649], ["H", 0.3333, 0.5, 0.2649], ["H", 0.5, 0.8333, 0.2649], ["H", 0.5, 0.3333, 0.2649], ["H", 0.6667, 0.6667, 0.2649], ["H", 0.8333, 0.0, 0.2649], ["H", 0.6667, 0.1667, 0.2649], ["H", 0.8333, 0.5, 0.2649], ["H", 0.0, 0.8333, 0.2649], ["H", 0.0, 0.3333, 0.2649], ["O", 0.1813, 0.8539, 0.6522], ["Si", 0.1769, 0.3925, 0.8722], ["O", 0.8386, 0.1934, 0.6531], ["Si", 0.6168, 0.7231, 0.7486], ["O", 0.3787, 0.8592, 0.8288], ["Lu", 0.7825, 0.3147, 0.6983], ["O", 0.6997, 0.9319, 0.818], ["O", 0.0297, 0.8172, 0.7821], ["O", 0.7829, 0.2414, 0.9138], ["O", 0.8904, 0.0473, 0.916], ["O", 0.6146, 0.3643, 0.7757], ["O", 0.0561, 0.7174, 0.7306], ["Si", 0.4513, 0.0308, 0.725], ["O", 0.0557, 0.6933, 0.8603], ["O", 0.3345, 0.1463, 0.6529], ["O", 0.3155, 0.8492, 0.8905], ["Si", 0.5201, 0.3813, 0.8033], ["Si", 0.3209, 0.9965, 0.6657], ["O", 0.5255, 0.1471, 0.8881], ["O", 0.5011, 0.9145, 0.7192], ["O", 0.3499, 0.6841, 0.9646], ["O", 0.2689, 0.2466, 0.7288], ["O", 0.1545, 0.3803, 0.8356], ["O", 0.2465, 0.2883, 0.8787], ["O", 0.3733, 0.996, 0.7582], ["Si", 0.7016, 0.2199, 0.8817], ["O", 0.4711, 0.7144, 0.9165], ["O", 0.7846, 0.1188, 0.7073], ["Lu", 0.1146, 0.731, 0.8118], ["O", 0.7235, 0.0982, 0.8636], ["O", 0.7505, 0.1, 0.767], ["O", 0.3098, 0.9913, 0.7021], ["O", 0.2555, 0.6026, 0.7015], ["O", 0.8649, 0.4106, 0.7424], ["Si", 0.144, 0.2293, 0.7522], ["Lu", 0.3052, 0.5373, 0.7982], ["O", 0.6288, 0.9647, 0.9235], ["O", 0.1664, 0.3334, 0.9618], ["O", 0.8122, 0.6469, 0.6533], ["Si", 0.8063, 0.0539, 0.738], ["O", 0.5892, 0.1386, 0.8113], ["Lu", 0.7167, 0.8011, 0.9156], ["Si", 0.6553, 0.4916, 0.9475], ["O", 0.954, 0.0582, 0.8494], ["O", 0.1591, 0.9922, 0.91], ["O", 0.0297, 0.5217, 0.6525], ["O", 0.4291, 0.4363, 0.7825], ["Si", 0.1552, 0.5056, 0.6724], ["O", 0.5248, 0.499, 0.6542], ["Lu", 0.8751, 0.6132, 0.7602], ["Si", 0.1665, 0.6947, 0.8849], ["Lu", 0.9851, 0.1709, 0.682], ["O", 0.7067, 0.6617, 0.7667], ["O", 0.6827, 0.4847, 0.703], ["Si", 0.7885, 0.1083, 0.9292], ["O", 0.003, 0.4986, 0.9652], ["O", 0.0807, 0.6467, 0.9161], ["O", 0.6415, 0.8238, 0.6544], ["Lu", 0.0134, 0.8993, 0.8658], ["O", 0.4799, 0.9582, 0.9632], ["O", 0.2317, 0.5808, 0.8772], ["O", 0.9871, 0.1176, 0.734], ["O", 0.6633, 0.3556, 0.9626], ["Lu", 0.0142, 0.7942, 0.9377], ["O", 0.5223, 0.6155, 0.7218], ["O", 0.0263, 0.3871, 0.6974], ["O", 0.8052, 0.6426, 0.963], ["O", 0.8323, 0.1556, 0.9637], ["O", 0.2222, 0.6621, 0.7804], ["Lu", 0.1522, 0.9348, 0.7466], ["O", 0.3132, 0.6444, 0.6515], ["Lu", 0.4991, 0.3847, 0.7353], ["O", 0.6269, 0.4942, 0.8282], ["O", 0.6383, 0.8161, 0.9648], ["Lu", 0.7753, 0.3032, 0.7874], ["Lu", 0.3654, 0.0293, 0.9262], ["O", 0.1475, 0.376, 0.763], ["Lu", 0.1086, 0.5448, 0.7386], ["O", 0.6939, 0.8472, 0.8708], ["Lu", 0.1253, 0.1716, 0.9251], ["Lu", 0.6669, 0.7099, 0.814], ["Si", 0.6723, 0.5064, 0.6677], ["Lu", 0.4196, 0.072, 0.8431], ["O", 0.8769, 0.7568, 0.9006], ["O", 0.077, 0.3459, 0.9028], ["O", 0.737, 0.8794, 0.7348], ["Si", 0.5022, 0.8223, 0.9461], ["O", 0.3358, 0.161, 0.9604], ["O", 0.4562, 0.6302, 0.8347], ["O", 0.5212, 0.5005, 0.9636], ["O", 0.003, 0.0208, 0.6546], ["O", 0.6764, 0.3603, 0.6539], ["O", 0.9241, 0.527, 0.7993], ["Lu", 0.5205, 0.9393, 0.7888], ["Lu", 0.1602, 0.5135, 0.9365], ["O", 0.4, 0.2428, 0.8215], ["O", 0.8528, 0.7472, 0.8382], ["Lu", 0.7786, 0.5604, 0.8667], ["O", 0.1402, 0.1266, 0.7793], ["O", 0.6551, 0.512, 0.9124], ["Si", 0.7802, 0.9955, 0.8496], ["O", 0.5604, 0.2024, 0.72], ["O", 0.773, 0.3646, 0.8628], ["O", 0.5206, 0.738, 0.7752], ["O", 0.1976, 0.8475, 0.9637], ["Lu", 0.4595, 0.775, 0.8654], ["O", 0.1649, 0.3624, 0.6545], ["Lu", 0.482, 0.7516, 0.6887], ["O", 0.191, 0.9884, 0.8373], ["O", 0.0033, 0.9802, 0.9618], ["O", 0.4662, 0.9913, 0.6539], ["Lu", 0.1751, 0.178, 0.8255]]}, "definitions": "The barrier for holes is the channel's valence edge less the insulator's, and that for electrons is the insulator's conduction edge less the channel's. By our own rule, the glass's valence edge passes over one filled level for every 20 anions, which in oxides usually puts it 0.2 to 0.7 eV under the highest, and with nitrogen can put it further. Its conduction edge passes over up to as many empty levels that are spread over fewer than ten atoms.", "run_times": ["r²SCAN and HSE06 on the channel's crystal (8 atoms): 8 s on 16 vCPUs (Intel Xeon).", "melt, quench and vibrations of the glass with PET-MAD, 6 runs (108 atoms): 1,813 to 1,977 s each on 4 vCPUs (AMD EPYC, Intel Xeon).", "r²SCAN relaxation of the glass in the DFT code, 6 runs (108 atoms): 291 to 791 s each on 16 vCPUs (AMD EPYC).", "levels of the glass in the DFT code, once with HSE06 and twice with dielectric-dependent PBE0, 6 runs (108 atoms): 370 to 721 s each on 16 vCPUs (AMD EPYC, Intel Xeon).", "melt and quench of the insulator on the channel with PET-MAD, 10 runs (280 atoms): 692 to 1,632 s each on 16 vCPUs (AMD EPYC, Intel Xeon).", "r²SCAN relaxation of the stack in the DFT code, 10 runs (376 atoms): 277 to 539 s each on 16 vCPUs (AMD EPYC, Intel Xeon)."]}